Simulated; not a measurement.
{"formula": "BaAu2ZnGa", "space_group": "I-4m2", "property": "orbital make-up of the electronic states", "method": {"name": "r²SCAN, with Löwdin's projections of the states", "program": "our DFT code", "known_error": "In our tests on 61 crystals, our DFT code and VASP agreed within 0.05 eV on a centre and 1 point on a share nine times in ten, but another choice of orbitals often changes a share by 10 to 60% of itself, and typically moves a centre by 0.1 eV, or by 0.3 for an early metal's d and 0.7 for a metal's p."}, "notes": ["Our DFT code projects the states on free atoms' orbitals, made orthogonal by Löwdin's method, and our own script averages over energy, so counts and shares are approximate.", "A shell's centre is the mean energy of the middle 80% of its filled states, over all its element's atoms, and its marks are the means around their 10% and 90% points. Its count includes its share of the bonds, so a formally empty shell has one too.", "In our tests against measurement (in arXiv:1505.05245 and arXiv:2007.11150), r²SCAN put the d states of Zn and Cd 1.6 to 3.2 eV too high.", "Energies are from the Fermi level, and states are counted down to −12 eV, or −17 for Ba 5p, Zn 3d, Ga 4s and Ga 4p. A shell may have gaps between its marks, so its centre is a mean and needn't be a level. Weight in a distant band can pull a mark far out, and the centre too.", "Densities of states are of both spins, and are converged to about 5%, except beside narrow peaks and in dips. Those at the Fermi level are averaged over about 0.1 eV, so beside a steep edge they take in its tail.", "The rest of the states lies in shells that aren't named, such as most elements' outer s, or in no orbital, as between the atoms. Most metals' empty p shells aren't projected on, so their neighbours' counts and shares take in part of that weight.", "The empty d shell of Ba is projected on for the shares, and not for the counts.", "The d shell of Ba is wide enough to take in part of the neighbours' states, so its weight at the Fermi level can be too high.", "These states are calculated without spin–orbit coupling, which would split Au 5d and Ba 5p."], "values": {"filled_shells": {"Ba 5p": {"electrons_per_atom": 6.0, "centre_eV": -13.66, "lower_mark_eV": -13.8, "upper_mark_eV": -13.2}, "Au 5d": {"electrons_per_atom": 9.7, "centre_eV": -4.83, "lower_mark_eV": -5.9, "upper_mark_eV": -3.8}, "Zn 3d": {"electrons_per_atom": 10.0, "centre_eV": -7.56, "lower_mark_eV": -7.7, "upper_mark_eV": -6.8}, "Ga 4s": {"electrons_per_atom": 1.6, "centre_eV": -6.11, "lower_mark_eV": -8.5, "upper_mark_eV": -1.6}, "Ga 4p": {"electrons_per_atom": 2.7, "centre_eV": -2.94, "lower_mark_eV": -6.9, "upper_mark_eV": -0.3}}, "states_at_the_fermi_level_per_eV_per_atom": 0.43, "mean_states_per_eV_per_atom_in_ranges_from_the_fermi_level": {"−1.5 to 0 eV": 0.38, "−0.3 to 0 eV": 0.45, "0 to 0.3 eV": 0.47, "0 to 1.5 eV": 0.44}, "shares_at_the_fermi_level_percent": {"Ga 4p": 38, "Ba 5d": 25, "Au 5d": 7, "Ga 4s": 2, "the rest": 27}, "states_at_the_fermi_level_per_eV_per_atom_of_its_element": {"Ba 5d": 0.55, "Au 5d": 0.076, "Zn 3d": 0.005, "Ga 4s": 0.042, "Ga 4p": 0.82}}, "structure": {"cell": {"a": 4.555, "c": 11.091}, "sites": [["Ba", "2a", 0, 0, 0], ["Au", "4e", 0, 0, 0.3677], ["Zn", "2c", 0, 0.5, 0.25], ["Ga", "2d", 0, 0.5, 0.75]], "relaxed_in": "r²SCAN", "starting_structure": "a calculated one from the Alexandria database"}, "ground_state": {"method": "r²SCAN", "program": "our DFT code", "energy_above_hull_meV_per_atom": 20, "magnetic_order": "none"}, "notes_on_the_results": {"notes": ["Within 1.5 eV of the Fermi level the density of states, per eV and atom and averaged over about 0.1 eV, is highest (0.61) at +0.35 eV. Within 1.5 eV of the Fermi level it is lowest (0.25) at −1.40 eV."]}, "run_times": {"this_property": ["Our DFT code, r²SCAN single point with density of states, 2 runs (5 atoms, 9×9×9 k-mesh, 16×16×16 k-mesh for the density of states): 56 to 85 s each on 4 vCPUs (AMD EPYC).", "Of these, the runs added for the analysis of the shells (methods run: r²SCAN) used 3.7 vCPU-minutes.", "Of these, the runs added for the analysis of the Fermi level (methods run: r²SCAN) used 5.7 vCPU-minutes.", "A calculation may also rest on runs that weren't added for it."]}}